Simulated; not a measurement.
{"formula": "C", "space_group": "Fd-3m", "property": "the electronic and static permittivities, Born charges and optical vibrations at Γ", "method": {"name": "the dielectric response, starting from the crystal as relaxed in BLYP", "program": "our DFT code", "run_in": "BLYP", "as_run": ["Our DFT code calculated the response to a field and the vibrations at Γ by perturbation theory in BLYP, for the relaxed crystal."], "by_quantity": ["birefringence: BLYP, of the electrons alone, at long wavelengths; in size", "refractive index: BLYP, of the electrons alone, at long wavelengths"], "in_general": "Perturbation theory gives the electronic permittivity and, except in most magnets, the Born charges. Where it can't take the ground state's functional, another stands in. Harmonic vibrations give the ions' part. Against measurements, r²SCAN's electronic permittivity was typically 5% off (HSE06's 2%), at worst 31% high or 66% low, and the top frequency 3%. Across 120 crystals, r²SCAN's static permittivity was typically 4% off below 20, and 21% above. Our DFT code gives the electrons' response and force constants. A repeat uses VASP. Our own scripts take slopes where runs give only forces or Berry phases, impose symmetry and sum rules, find the modes, and apply Gonze and Lee's formulas."}, "notes": ["Our DFT code calculated the response to a field and the vibrations at Γ by perturbation theory in BLYP, for the relaxed crystal.", "The Born charges are zero by symmetry."], "values": {"electronic_permittivity": 5.77, "static_permittivity": 5.8, "refractive_index": 2.402, "birefringence": 0, "lowest_optical_vibration_at_Γ_in_cm⁻¹": 1261, "highest_vibration_at_Γ_without_the_longitudinal_shift_in_cm⁻¹": 1261, "highest_vibration_at_Γ_with_the_longitudinal_shift_in_cm⁻¹": 1261}, "structure": {"origin_choice": 2, "cell": {"a": 3.597}, "sites": [["C", "8a", 0.125, 0.125, 0.125]], "relaxed_in": "BLYP", "starting_structure": "a measured one from the Crystallography Open Database"}, "notes_on_the_results": {"notes": ["Electronic permittivity ε∞, with the ions held: 5.77. Well below the gap and above the vibrations, the mean gives a refractive index of 2.402.", "No vibration is polar, so the static permittivity is the same.", "Optical vibrations at Γ in cm⁻¹: 1261 (×3)."]}, "run_times": {"this_calculation": ["Our DFT code, BLYP DFPT Γ-point phonons, permittivity and Born charges with their ground state (2 atoms, 9×9×9 k-mesh, 10×10×10 k-mesh for the field's response in a reduced basis): 3 s on 4 vCPUs (Intel Xeon)."]}}